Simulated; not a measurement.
{"formula": "Li4RhF7", "space_group": "F-43m", "property": "spin–orbit splittings at the band edges", "method": {"name": "r²SCAN with spin–orbit coupling", "program": "dft", "known_error": "In our tests on 11 semiconductors with no atom heavier than tellurium, r²SCAN's split-off energies were typically 5% under the measured ones (in Carrier and Wei, arXiv:cond-mat/0403409), while its gaps are usually too narrow, and its spin splittings have had only one test against measurement (Sakano et al., arXiv:1205.3005)."}, "notes": ["The bands, and so the gap, were made self-consistent with spin–orbit coupling, with no atom moved.", "Coordinates of k are in the reciprocal axes of the conventional cell.", "The remaining notes are on the crystal's structure and ground state.", "In our tests on compounds of Rh, Ir, Pd, Pt or Au with oxygen or a halogen, the gap in r²SCAN was typically 30 to 50% narrower than HSE06's, which may itself be too wide."], "caution": "Some of these results are doubtful; see the notes after them.", "values": {"r²SCAN_gap_without_the_coupling_eV": 2.39, "r²SCAN_gap_with_the_coupling_eV": 2.29, "valence_top_at": "near k = (1, 0.17, 0)", "conduction_bottom_at": "X", "valence_split_off_energy_eV": 0.24, "valence_spin_splitting_meV": 15, "valence_spin_splitting_coefficient_α_eV_Å": 0.06, "conduction_spin_splitting_meV": 0, "conduction_spin_splitting_coefficient_α_eV_Å": "under 0.05"}, "structure": {"cell": {"a": 8.324}, "sites": [["Li", "16e", 0.3729, 0.3729, 0.3729], ["Rh", "4a", 0, 0, 0], ["F", "4c", 0.25, 0.25, 0.25], ["F", "24f", 0.2399, 0, 0]], "relaxed_in": "r²SCAN", "starting_structure": "a calculated one, made by putting other elements into a structure from the Materials Project or the Crystallography Open Database and relaxing it with the learned potential PET-OMat"}, "ground_state": {"method": "r²SCAN", "program": "dft", "energy_above_hull_meV_per_atom": 36, "magnetic_order": "none"}, "notes_on_the_results": {"notes": ["r²SCAN's gap with the coupling, 2.29 eV, is well under HSE06's with spin–orbit coupling, 4.19, which can make the spin splittings many times too large.", "Without the coupling, the valence edge at X has three levels within 182 meV. With it, the second pair of levels there lies 203 meV lower than the first, and the third 346 meV lower. That fits one threefold level which the crystal field has split, with a split-off energy of 240 meV, though the levels' orbitals weren't examined. The coupling has the reverse of its sign in p orbitals, so papers often give this energy a minus sign.", "Without the coupling, the conduction edge isn't a threefold level that lies clear of the other bands, so it gets no split-off energy.", "Spins at the valence edge: the band's two branches lie 15 meV apart. The edge lies 0.126 Å⁻¹ from X, where time reversal makes them meet, and 4.0 meV higher than the band there. Near X they part by 2αk, with a linear coefficient α of 0.06 eV Å across [1 0 0] and next to nothing along it. The spins turn the opposite way to k as k goes round the point, in Dresselhaus's pattern. Their component along any one axis makes up at most 50% of their squared length, with each direction of k weighted by its splitting squared. The points that are equivalent to it, or nearly, have other axes, and over them all the share is 33%. Rashba's pattern makes up 0% of the spins' squared length, with the same weights.", "Spins at the conduction edge: the band's two branches lie within 1 meV of each other. Near X they have no splitting that is linear in k, or one with a coefficient under 0.05 eV Å."]}, "run_times": {"this_property": ["r²SCAN+SOC single point with band energies (12 atoms, 4×4×4 k-mesh, with a search for the band edges over many further k-points): 10 s on 16 vCPUs (AMD EPYC)."]}}